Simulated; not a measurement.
{"formula": "La3Nb8O24", "space_group": "C2/m", "property": "plasma frequency and Fermi velocity", "method": {"name": "r²SCAN", "program": "The DFT code and BoltzTraP2 26.3.1", "known_error": "In our tests on 28 metals, its plasma frequencies missed the measured ones by 13% in the median and were mostly too high, most of all in the magnets Fe and FeSn, at 1.7 and 2.6 times the measured."}, "notes": ["BoltzTraP2 interpolated the bands from 952 irreducible k-points. The sums over the Fermi surface are at 300 K, without spin–orbit coupling. The plasma frequency is Drude's, unscreened. All electrons are taken to have one mean free path λ, which isn't calculated. Correlations that make electrons heavier are left out."], "caution": "Some of these results are doubtful; see the notes after them.", "structure": {"cell": {"a": 15.712, "b": 7.836, "c": 8.886, "beta": 116.19}, "sites": [["La", "2a", 0, 0, 0], ["La", "4i", 0.2478, 0, -0.0004], ["Nb", "8j", 0.0581, 0.2539, 0.7392], ["Nb", "8j", 0.1882, 0.2529, 0.2607], ["O", "4f", 0.25, 0.25, 0.5], ["O", "4h", 0, 0.2662, 0.5], ["O", "4i", 0.0658, 0, 0.7561], ["O", "4i", 0.1862, 0, 0.2387], ["O", "4i", 0.315, 0, 0.7775], ["O", "4i", 0.4245, 0, 0.2172], ["O", "8j", 0.0579, 0.2398, 0.232], ["O", "8j", 0.1279, 0.2232, -0.0002], ["O", "8j", 0.1943, 0.2498, 0.7769]], "relaxed_in": "r²SCAN", "starting_structure": "a calculated one from the Materials Project"}, "values": {"plasma_frequency_eV": 1.89, "rms_fermi_velocity_1e5_m_per_s": 4.95, "resistivity_times_mean_free_path_1e-16_ohm_m2": 68.4, "lowest_plasma_frequency_eV": 0.1, "highest_plasma_frequency_eV": 2.41, "resistivity_times_mean_free_path_along_best_axis_1e-16_ohm_m2": 43.6, "resistivity_times_mean_free_path_along_worst_axis_1e-16_ohm_m2": null}, "ground_state": {"method": "r²SCAN", "program": "dft", "energy_above_hull_meV_per_atom": 12, "magnetic_order": "none"}, "notes_on_the_results": {"notes": ["The plasma frequency is 2.41 eV along b, 2.21 along a and 0.10 normal to the ab plane, with a root mean square of 1.89. On their own k-mesh, these sums have 0.078 states per eV and atom at the Fermi level.", "The resistivity times λ is 43.6 × 10⁻¹⁶ Ω m² along b, 47.9 along a and 19000 normal to the ab plane, with a harmonic mean of 68.4. A product of over 999 isn't given as a value, since it is only rough, and the k-mesh's noise can make it far too low.", "A plasma frequency under 0.2 eV may be mostly the k-mesh's noise.", "The remaining notes are on the crystal's structure and ground state.", "The ground state's Fermi level lies about 0.5 eV above a gap of about 2.3 eV, with 1 electron between them for every 35 atoms. A functional without exact exchange, or a high symmetry, can spread out a carrier that the real crystal traps."]}, "run_times": {"this_property": ["r²SCAN single point with band energies, 7 runs (35 atoms, 100 k-points): from 31 s (bands at 55 k-points) to 2.4 min (bands at 952 k-points) on 16 vCPUs (AMD EPYC), summing to 8.2 min.", "BoltzTraP2, band interpolation and Boltzmann transport, 4 runs (35 atoms, 6 bands): from 3 s (55 irreducible k-points) to 8 s (952 irreducible k-points) on 4 vCPUs (AMD EPYC), summing to 18 s.", "Together these used 2.2 vCPU-hours."]}}